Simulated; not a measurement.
{"formula": "CaLaNi8C2", "space_group": "P6/mmm", "property": "Bader charges", "method": {"name": "r²SCAN, with Bader's analysis of the density", "program": "our DFT code", "known_error": "In our tests on over 100 crystals, our DFT code's and VASP's mean charges of an element differed by 0.01 e in the median, and by about 0.3 e at most, in perchlorates, where our DFT code's match a calculation with all the electrons."}, "notes": ["Sites are numbered by element in the order of the structure's list, and are given only where an element's atoms differ by 0.05 e or more.", "A Bader charge is not an oxidation state: in a salt it's usually smaller, and in an alloy it also counts how the atoms share the space.", "Our own script averages the atoms' charges, and gives any maximum of the density on a bond between two like atoms of a non-metal or metalloid to those atoms.", "Electrons between the atoms, as in an electride, count as an atom's unless the density has a maximum there."], "structure": {"cell": {"a": 5.036, "c": 6.709}, "sites": [["Ca", "1a", 0, 0, 0], ["La", "1b", 0, 0, 0.5], ["Ni", "2d", "1/3", "2/3", 0.5], ["Ni", "6i", 0.5, 0, 0.1914], ["C", "2c", "1/3", "2/3", 0]], "relaxed_in": "r²SCAN", "starting_structure": "a calculated one, made by putting other elements into a structure from the Materials Project or the Crystallography Open Database and relaxing it with the learned potential PET-OMat"}, "values": {"mean_charges_e": {"Ca": 1.3, "La": 1.41, "Ni": -0.09, "C": -0.98}, "charges_of_unlike_sites_e": {"Ni1": -0.33, "Ni2": -0.02}, "mean_basin_volumes_Å3": {"Ca": 11.4, "La": 19.9, "Ni": 12.4, "C": 8.5}}, "ground_state": {"method": "r²SCAN", "program": "our DFT code", "energy_above_hull_meV_per_atom": 14, "magnetic_order": "none"}, "run_times": {"this_property": ["Our DFT code, r²SCAN single point with Bader charges (12 atoms, 800 k-points): 42 s on 4 vCPUs (AMD EPYC)."]}}